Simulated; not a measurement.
{"material": "amorphous Al₀.₆Nb₀.₄O₁.₉ on GaAs", "family": "amorphous insulators on silicon, germanium and other cubic channels", "design": {"channel": "GaAs", "host": "Al", "guest": "Nb", "share": 0.4, "nitrogen": 0}, "what": "one periodic stack of amorphous Al₀.₆Nb₀.₄O₁.₉ and GaAs(001), with two interfaces", "formula": "Al29Ga48Nb19As40O103", "method": "A stack is periodic, with two abrupt interfaces on GaAs(001), and has no native oxide, interlayer, hydrogen or fixed charge. Both of the channel's faces end in Ga. The insulator has just enough extra anions to take the electrons of the faces' cut bonds. The insulator was melted and quenched between the faces by the learned potential PET-MAD, with every mass set to 25 u, under restraints that keep the channel whole, its back bonds free of anions, the anions apart and the film unpolarised. Then r²SCAN relaxed it for up to about eight steps at one k-point, with the channel's inner planes held, and lined up the two sides by the potentials at their atoms. The insulator's edges are medians over 6 cells of the glass alone, which PET-MAD quenched and r²SCAN relaxed. They are from PBE0 with 1/ε∞ of exact exchange, in one snapshot of PET-MAD's zero-point and 300 K vibrations. The channel's edges are HSE06's at r²SCAN's lattice, with the valence edge raised as spin–orbit coupling raises r²SCAN's. The code is our DFT code, but for the channel's lattice and spin–orbit shift and the glass's ε∞, which are VASP's.", "check_against_measurements": {"summary": "This method failed its check, against internal photoemission from one group on 12 channels and photoemission from seven groups on silicon. Between channels, a change in the insulator's conduction edge over the channel's valence edge was 0.68 eV off (root mean square), where 0.5 was allowed and predicting no change gives 0.70. A change of insulator was 0.69 eV off for electrons, against 0.64, and 0.87 for holes, against 0.92. Without silica, both were about twice as far off as predicting no change. Against internal photoemission, the conduction edges of insulators other than silica lay 0.5 eV too low on silicon, on average, and 0.5 eV too high on germanium. Barriers for holes were 0.7 eV too high on average, and Al₂O₃'s and HfO₂'s on silicon 0.9 to 2.3 eV too high. Nine of the alloy channels weren't compared, SiGe among them. The channel's gap, which the barrier for electrons subtracts, is unchecked, as are the density, the permittivity and the bonds.", "properties": {}}, "caveats": ["The potential feels no long-range field, and it sets where the ions near the interface end up, and so the interface's dipole. Melting eight pairs again in r²SCAN moved their mean barriers by up to 0.7 eV, and the standard errors leave that out.", "A stack has a gap if r²SCAN gives it over 0.3 eV at its one k-point. The others are averaged in, and the mean is unsound if they are the majority.", "By our own rule, a cell is partly crystallised if its cations' strongest Bragg peak is over half a perfect crystal's. Glassy ones have 0.15 to 0.4 of it, and some lie between.", "The hybrid's gaps of these glasses can miss those of real films by about 2 eV either way. Silica's is 9.9 eV against a measured 8.9 (Afanas'ev and Stesmans, 2000)."], "against_photoemission": "This very pair wasn't compared. In the check's Al₂O₃ on GaAs, the insulator's conduction edge over the channel's valence edge is 0.12 eV below one group's measured value, and the barrier for holes is 1.19 eV above what follows from that group's gap of the insulator. This design may miss by another amount.", "this_stack": {"electron_barrier_ev": 1.198, "hole_barrier_ev": 3.856, "r2scan_gap_at_one_k_point_ev": 1.393}, "mean_of_all_stacks": {"electron_barrier_ev": 1.296, "hole_barrier_ev": 3.758, "percent_with_a_gap": 100.0}, "partly_crystallised": false, "strongest_bragg_peak_of_the_cations": 0.157, "mean_atom_of_the_channel_faces": {"bonds_to_insulator_anions": 2.062, "bonds_to_insulator_cations": 0.25, "bonds_along_the_face": 0.0, "share_with_under_four_bonds": 0.0}, "largest_force_left_ev_angstrom": 0.12, "quench_ps": 13.8, "structure_from_learned_potential": {"lattice_angstrom": [[11.336, 0.0, 0.0], [0.0, 11.336, 0.0], [0.0, 0.0, 31.664]], "sites_fractional": [["Ga", 0.0037, 0.0298, 0.4511], ["Ga", 0.2367, 0.2333, 0.4405], ["Ga", 0.0004, 0.5497, 0.469], ["Ga", 0.2254, 0.73, 0.4447], ["Ga", 0.5258, 0.0091, 0.4579], ["Ga", 0.7233, 0.2313, 0.4321], ["Ga", 0.5302, 0.507, 0.4559], ["Ga", 0.7194, 0.731, 0.4393], ["As", 0.1135, 0.3886, 0.4103], ["As", 0.3834, 0.1209, 0.4022], ["As", 0.1189, 0.8833, 0.4067], ["As", 0.3757, 0.6139, 0.407], ["As", 0.6171, 0.386, 0.398], ["As", 0.8751, 0.1205, 0.3989], ["As", 0.6105, 0.8793, 0.4016], ["As", 0.8755, 0.6187, 0.4071], ["Ga", 0.0052, 0.2578, 0.3597], ["Ga", 0.2508, 0.0023, 0.3592], ["Ga", 0.9998, 0.7524, 0.3605], ["Ga", 0.2469, 0.4953, 0.3609], ["Ga", 0.4932, 0.2503, 0.3567], ["Ga", 0.7458, 0.9941, 0.357], ["Ga", 0.4908, 0.7444, 0.359], ["Ga", 0.7535, 0.5004, 0.3573], ["As", 0.125, 0.125, 0.3133], ["As", 0.375, 0.375, 0.3133], ["As", 0.125, 0.625, 0.3133], ["As", 0.375, 0.875, 0.3133], ["As", 0.625, 0.125, 0.3133], ["As", 0.875, 0.375, 0.3133], ["As", 0.625, 0.625, 0.3133], ["As", 0.875, 0.875, 0.3133], ["Ga", 0.0, 0.0, 0.2685], ["Ga", 0.25, 0.25, 0.2685], ["Ga", 0.0, 0.5, 0.2685], ["Ga", 0.25, 0.75, 0.2685], ["Ga", 0.5, 0.0, 0.2685], ["Ga", 0.75, 0.25, 0.2685], ["Ga", 0.5, 0.5, 0.2685], ["Ga", 0.75, 0.75, 0.2685], ["As", 0.125, 0.375, 0.2238], ["As", 0.375, 0.125, 0.2238], ["As", 0.125, 0.875, 0.2238], ["As", 0.375, 0.625, 0.2238], ["As", 0.625, 0.375, 0.2238], ["As", 0.875, 0.125, 0.2238], ["As", 0.625, 0.875, 0.2238], ["As", 0.875, 0.625, 0.2238], ["Ga", 0.0, 0.25, 0.179], ["Ga", 0.25, 0.0, 0.179], ["Ga", 0.0, 0.75, 0.179], ["Ga", 0.25, 0.5, 0.179], ["Ga", 0.5, 0.25, 0.179], ["Ga", 0.75, 0.0, 0.179], ["Ga", 0.5, 0.75, 0.179], ["Ga", 0.75, 0.5, 0.179], ["As", 0.125, 0.125, 0.1343], ["As", 0.375, 0.375, 0.1343], ["As", 0.125, 0.625, 0.1343], ["As", 0.375, 0.875, 0.1343], ["As", 0.625, 0.125, 0.1343], ["As", 0.875, 0.375, 0.1343], ["As", 0.625, 0.625, 0.1343], ["As", 0.875, 0.875, 0.1343], ["Ga", 0.0, 0.0023, 0.0892], ["Ga", 0.2516, 0.2484, 0.0873], ["Ga", 0.0024, 0.5049, 0.0876], ["Ga", 0.2432, 0.7547, 0.09], ["Ga", 0.503, 0.0057, 0.0876], ["Ga", 0.7435, 0.2534, 0.0887], ["Ga", 0.5013, 0.5017, 0.091], ["Ga", 0.7478, 0.7552, 0.0864], ["As", 0.134, 0.3816, 0.0415], ["As", 0.383, 0.1315, 0.0404], ["As", 0.1286, 0.8835, 0.0428], ["As", 0.3743, 0.6299, 0.0495], ["As", 0.6224, 0.386, 0.0436], ["As", 0.871, 0.1257, 0.0461], ["As", 0.6271, 0.8893, 0.0395], ["As", 0.8901, 0.6429, 0.0426], ["Ga", 0.9809, 0.2678, 0.0057], ["Ga", 0.2736, 0.9859, 0.9971], ["Ga", 1.0, 0.7837, 0.9911], ["Ga", 0.2826, 0.4971, 0.9991], ["Ga", 0.4864, 0.2807, 0.9946], ["Ga", 0.7865, 0.9865, 0.9942], ["Ga", 0.4812, 0.7653, 0.0038], ["Ga", 0.7749, 0.4988, 0.0062], ["O", 0.5723, 0.2235, 0.9535], ["O", 0.3466, 0.3487, 0.5781], ["Al", 0.4121, 0.0155, 0.7807], ["O", 0.3444, 0.8365, 0.9744], ["Al", 0.6105, 0.1846, 0.7429], ["O", 0.3175, 0.0695, 0.7446], ["O", 0.5331, 0.2046, 0.6946], ["Nb", 0.6518, 0.2618, 0.5196], ["O", 0.1187, 0.4148, 0.6691], ["O", 0.1859, 0.0868, 0.5515], ["O", 0.6158, 0.6125, 0.7563], ["O", 0.6098, 0.6428, 0.4754], ["Al", 0.2207, 0.3825, 0.7115], ["O", 0.6999, 0.0592, 0.681], ["O", 0.332, 0.363, 0.6698], ["O", 0.4531, 0.4592, 0.8083], ["O", 0.551, 0.2843, 0.7795], ["O", 0.9054, 0.0477, 0.6042], ["Al", 0.5935, 0.0208, 0.5561], ["O", 0.8992, 0.4491, 0.7003], ["Nb", 0.6381, 0.6231, 0.9207], ["O", 0.9517, 0.5577, 0.7665], ["O", 0.4246, 0.9576, 0.5681], ["O", 0.4967, 0.1662, 0.5379], ["O", 0.7902, 0.9844, 0.8608], ["O", 0.0876, 0.8857, 0.8427], ["Al", 0.9713, 0.3687, 0.6595], ["Al", 0.0715, 0.7594, 0.8826], ["O", 0.3449, 0.8066, 0.731], ["O", 0.8995, 0.4028, 0.6103], ["O", 0.2724, 0.4743, 0.7496], ["Nb", 0.8635, 0.0965, 0.6612], ["O", 0.9224, 0.9706, 0.6925], ["O", 0.6517, 0.1824, 0.8699], ["O", 0.7423, 0.6695, 0.5602], ["O", 0.3117, 0.7814, 0.4922], ["O", 0.7177, 0.6436, 0.8689], ["Al", 0.9319, 0.6061, 0.714], ["O", 0.5736, 0.928, 0.5074], ["Nb", 0.8565, 0.9736, 0.5526], ["Al", 0.2258, 0.8253, 0.7682], ["O", 0.3285, 0.529, 0.5184], ["O", 0.1308, 0.2209, 0.6147], ["O", 0.4887, 0.7104, 0.551], ["Al", 0.6162, 0.2979, 0.9088], ["O", 0.9585, 0.3057, 0.7906], ["Al", 0.8725, 0.4195, 0.9307], ["O", 0.8837, 0.3859, 0.9862], ["O", 0.7826, 0.3091, 0.909], ["Al", 0.9904, 0.4242, 0.5634], ["O", 0.0961, 0.7503, 0.9439], ["O", 0.8863, 0.8794, 0.9734], ["O", 0.916, 0.7798, 0.8855], ["Al", 0.0638, 0.0409, 0.8388], ["Al", 0.6177, 0.1764, 0.6461], ["O", 0.1321, 0.4582, 0.5871], ["Nb", 0.8492, 0.3687, 0.7561], ["O", 0.6926, 0.5088, 0.6449], ["O", 0.7584, 0.2375, 0.7386], ["O", 0.7618, 0.2277, 0.6353], ["Al", 0.4346, 0.9945, 0.6247], ["Nb", 0.4026, 0.4856, 0.9095], ["O", 0.6944, 0.8107, 0.8145], ["O", 0.2847, 0.5869, 0.9475], ["O", 0.9262, 0.8276, 0.5537], ["Nb", 0.6315, 0.5869, 0.6897], ["O", 0.1155, 0.1415, 0.467], ["O", 0.4546, 0.3171, 0.8822], ["O", 0.1232, 0.6444, 0.4767], ["O", 0.023, 0.3044, 0.5323], ["O", 0.7669, 0.0695, 0.9436], ["O", 0.999, 0.4517, 0.9058], ["Al", 0.1683, 0.0889, 0.7402], ["O", 0.4397, 0.1019, 0.8258], ["O", 0.5575, 0.0365, 0.7539], ["Nb", 0.731, 0.746, 0.7634], ["O", 0.9801, 0.1233, 0.8761], ["Nb", 0.3301, 0.6839, 0.537], ["Al", 0.5995, 0.9648, 0.7063], ["Al", 0.0703, 0.591, 0.801], ["Al", 0.898, 0.6733, 0.5594], ["Al", 0.9921, 0.8559, 0.7214], ["O", 0.1195, 0.9215, 0.7438], ["O", 0.7206, 0.1137, 0.542], ["O", 0.0858, 0.8993, 0.6222], ["Al", 0.7264, 0.3739, 0.6157], ["O", 0.569, 0.0684, 0.6108], ["O", 0.018, 0.7229, 0.6896], ["O", 0.7684, 0.8001, 0.4892], ["O", 0.9568, 0.2204, 0.6773], ["O", 0.5694, 0.3252, 0.6305], ["O", 0.285, 0.2924, 0.8105], ["O", 0.2142, 0.7182, 0.5787], ["Al", 0.1187, 0.2821, 0.7911], ["O", 0.5502, 0.4453, 0.7127], ["O", 0.6551, 0.8344, 0.7248], ["O", 0.5105, 0.3856, 0.4981], ["O", 0.3656, 0.0204, 0.4841], ["O", 0.1642, 0.6932, 0.7798], ["O", 0.4695, 0.6284, 0.8971], ["O", 0.0124, 0.2008, 0.9543], ["Al", 0.2551, 0.7419, 0.9413], ["Al", 0.2441, 0.9126, 0.8552], ["O", 0.7736, 0.5418, 0.9474], ["Al", 0.3705, 0.3793, 0.5242], ["O", 0.9471, 0.5468, 0.5286], ["O", 0.1577, 0.259, 0.7369], ["O", 0.4937, 0.9203, 0.67], ["Al", 0.2955, 0.4595, 0.804], ["O", 0.2006, 0.0584, 0.8693], ["O", 0.2856, 0.492, 0.8657], ["Nb", 0.7954, 0.1278, 0.892], ["Nb", 0.1296, 0.1657, 0.9156], ["O", 0.5685, 0.6603, 0.9739], ["O", 0.3032, 0.9014, 0.6378], ["O", 0.1272, 0.4396, 0.8146], ["O", 0.2754, 0.2642, 0.5025], ["Nb", 0.1801, 0.0523, 0.6274], ["O", 0.7018, 0.8998, 0.5676], ["O", 0.6098, 0.1493, 0.4631], ["O", 0.5794, 0.4537, 0.9166], ["O", 0.6969, 0.363, 0.5612], ["O", 0.3333, 0.1147, 0.6206], ["O", 0.9835, 0.6549, 0.6063], ["O", 0.5048, 0.6776, 0.6688], ["O", 0.1777, 0.3081, 0.8961], ["O", 0.227, 0.0812, 0.9532], ["O", 0.0799, 0.6206, 0.8565], ["O", 0.0976, 0.1198, 0.793], ["O", 0.7829, 0.6504, 0.7049], ["Nb", 0.6457, 0.7646, 0.5275], ["Nb", 0.4405, 0.2622, 0.8267], ["O", 0.1512, 0.0733, 0.6816], ["O", 0.9339, 0.0254, 0.5044], ["O", 0.2457, 0.7941, 0.8894], ["Al", 0.1246, 0.2029, 0.5186], ["Al", 0.1211, 0.4651, 0.8744], ["Nb", 0.2239, 0.355, 0.617], ["Nb", 0.7652, 0.8155, 0.8729], ["Nb", 0.1096, 0.739, 0.6275], ["Al", 0.5717, 0.457, 0.7725], ["O", 0.8893, 0.7951, 0.7576], ["O", 0.7629, 0.3125, 0.4818], ["O", 0.7276, 0.4363, 0.7847], ["O", 0.385, 0.3981, 0.9678], ["Al", 0.4849, 0.3435, 0.676], ["O", 0.2443, 0.6831, 0.661], ["O", 0.3203, 0.901, 0.8066], ["Nb", 0.3714, 0.7832, 0.6759], ["Nb", 0.3526, 0.079, 0.5361], ["O", 0.6701, 0.8047, 0.9198]]}, "structure_after_r2scan": {"lattice_angstrom": [[11.336, 0.0, 0.0], [0.0, 11.336, 0.0], [0.0, 0.0, 31.664]], "sites_fractional": [["Ga", 0.0076, 0.0195, 0.4501], ["Ga", 0.2396, 0.2251, 0.4404], ["Ga", 0.0082, 0.5333, 0.4679], ["Ga", 0.2266, 0.7209, 0.4449], ["Ga", 0.5338, 0.9959, 0.4572], ["Ga", 0.7269, 0.2241, 0.4315], ["Ga", 0.5341, 0.4948, 0.4565], ["Ga", 0.7225, 0.7206, 0.4388], ["As", 0.1157, 0.3822, 0.4114], ["As", 0.3862, 0.1154, 0.4024], ["As", 0.1223, 0.8761, 0.4065], ["As", 0.3779, 0.607, 0.4076], ["As", 0.6199, 0.3789, 0.3981], ["As", 0.8784, 0.1146, 0.399], ["As", 0.6155, 0.8704, 0.4012], ["As", 0.8792, 0.6114, 0.4071], ["Ga", 0.0038, 0.2554, 0.3597], ["Ga", 0.2506, 0.0004, 0.359], ["Ga", 0.9985, 0.7496, 0.3605], ["Ga", 0.2466, 0.4941, 0.3608], ["Ga", 0.4918, 0.2478, 0.3567], ["Ga", 0.7457, 0.9924, 0.3567], ["Ga", 0.4889, 0.7409, 0.3591], ["Ga", 0.7534, 0.4995, 0.3573], ["As", 0.125, 0.125, 0.3133], ["As", 0.375, 0.375, 0.3133], ["As", 0.125, 0.625, 0.3133], ["As", 0.375, 0.875, 0.3133], ["As", 0.625, 0.125, 0.3133], ["As", 0.875, 0.375, 0.3133], ["As", 0.625, 0.625, 0.3133], ["As", 0.875, 0.875, 0.3133], ["Ga", 0.0, 0.0, 0.2685], ["Ga", 0.25, 0.25, 0.2685], ["Ga", 0.0, 0.5, 0.2685], ["Ga", 0.25, 0.75, 0.2685], ["Ga", 0.5, 0.0, 0.2685], ["Ga", 0.75, 0.25, 0.2685], ["Ga", 0.5, 0.5, 0.2685], ["Ga", 0.75, 0.75, 0.2685], ["As", 0.125, 0.375, 0.2238], ["As", 0.375, 0.125, 0.2238], ["As", 0.125, 0.875, 0.2238], ["As", 0.375, 0.625, 0.2238], ["As", 0.625, 0.375, 0.2238], ["As", 0.875, 0.125, 0.2238], ["As", 0.625, 0.875, 0.2238], ["As", 0.875, 0.625, 0.2238], ["Ga", 0.0, 0.25, 0.179], ["Ga", 0.25, 0.0, 0.179], ["Ga", 0.0, 0.75, 0.179], ["Ga", 0.25, 0.5, 0.179], ["Ga", 0.5, 0.25, 0.179], ["Ga", 0.75, 0.0, 0.179], ["Ga", 0.5, 0.75, 0.179], ["Ga", 0.75, 0.5, 0.179], ["As", 0.125, 0.125, 0.1343], ["As", 0.375, 0.375, 0.1343], ["As", 0.125, 0.625, 0.1343], ["As", 0.375, 0.875, 0.1343], ["As", 0.625, 0.125, 0.1343], ["As", 0.875, 0.375, 0.1343], ["As", 0.625, 0.625, 0.1343], ["As", 0.875, 0.875, 0.1343], ["Ga", 0.0004, 0.0006, 0.089], ["Ga", 0.2522, 0.2465, 0.0879], ["Ga", 0.0034, 0.5023, 0.0878], ["Ga", 0.2442, 0.7531, 0.0902], ["Ga", 0.504, 0.0032, 0.088], ["Ga", 0.7453, 0.2511, 0.089], ["Ga", 0.5028, 0.4997, 0.0911], ["Ga", 0.7491, 0.7531, 0.0865], ["As", 0.133, 0.3765, 0.0416], ["As", 0.3812, 0.1256, 0.0413], ["As", 0.1272, 0.878, 0.0427], ["As", 0.3731, 0.625, 0.0499], ["As", 0.6227, 0.381, 0.0439], ["As", 0.8682, 0.1199, 0.0456], ["As", 0.6268, 0.8852, 0.0395], ["As", 0.8893, 0.6375, 0.0422], ["Ga", 0.9815, 0.2599, 0.0059], ["Ga", 0.2748, 0.9771, 0.998], ["Ga", 0.9984, 0.7749, 0.9912], ["Ga", 0.2821, 0.4896, 0.0002], ["Ga", 0.4879, 0.271, 0.9964], ["Ga", 0.7844, 0.9796, 0.9932], ["Ga", 0.4819, 0.7585, 0.0048], ["Ga", 0.7758, 0.4904, 0.0063], ["O", 0.5729, 0.2101, 0.9555], ["O", 0.3507, 0.3275, 0.5784], ["Al", 0.4173, 0.995, 0.7814], ["O", 0.3435, 0.8277, 0.9751], ["Al", 0.6166, 0.161, 0.7436], ["O", 0.3237, 0.0484, 0.7451], ["O", 0.5402, 0.1825, 0.6954], ["Nb", 0.6573, 0.2465, 0.5191], ["O", 0.1248, 0.3908, 0.6707], ["O", 0.1941, 0.0713, 0.5509], ["O", 0.6225, 0.5884, 0.757], ["O", 0.6147, 0.6307, 0.4749], ["Al", 0.2283, 0.3614, 0.7128], ["O", 0.7054, 0.0345, 0.6808], ["O", 0.3386, 0.3422, 0.671], ["O", 0.4638, 0.4345, 0.8105], ["O", 0.5588, 0.2613, 0.7802], ["O", 0.9115, 0.0283, 0.6044], ["Al", 0.5993, 0.0058, 0.5558], ["O", 0.9063, 0.4246, 0.7014], ["Nb", 0.6366, 0.6136, 0.9221], ["O", 0.9614, 0.5354, 0.7671], ["O", 0.4242, 0.9402, 0.5678], ["O", 0.5032, 0.1461, 0.5375], ["O", 0.7815, 0.9731, 0.8598], ["O", 0.089, 0.8673, 0.8426], ["Al", 0.9775, 0.3445, 0.6602], ["Al", 0.0735, 0.7418, 0.8828], ["O", 0.3528, 0.7846, 0.7315], ["O", 0.9059, 0.3815, 0.6114], ["O", 0.2801, 0.4493, 0.7523], ["Nb", 0.8693, 0.0732, 0.6612], ["O", 0.9282, 0.9479, 0.6927], ["O", 0.6435, 0.1785, 0.8682], ["O", 0.7501, 0.6538, 0.5602], ["O", 0.3153, 0.767, 0.4928], ["O", 0.7179, 0.6326, 0.8701], ["Al", 0.9403, 0.5827, 0.7147], ["O", 0.5785, 0.9139, 0.5077], ["Nb", 0.8612, 0.9583, 0.5517], ["Al", 0.2331, 0.8034, 0.7683], ["O", 0.3334, 0.5116, 0.5184], ["O", 0.1352, 0.2002, 0.616], ["O", 0.4944, 0.6939, 0.5505], ["Al", 0.6147, 0.2863, 0.911], ["O", 0.9659, 0.2835, 0.7913], ["Al", 0.8707, 0.4067, 0.9307], ["O", 0.8832, 0.3767, 0.9862], ["O", 0.7797, 0.2963, 0.9092], ["Al", 0.9954, 0.4063, 0.5641], ["O", 0.0954, 0.7388, 0.9442], ["O", 0.8866, 0.8733, 0.9737], ["O", 0.9179, 0.7683, 0.8857], ["Al", 0.0634, 0.0223, 0.8398], ["Al", 0.6231, 0.153, 0.6466], ["O", 0.1367, 0.4376, 0.5893], ["Nb", 0.8563, 0.3439, 0.7564], ["O", 0.6989, 0.4834, 0.6472], ["O", 0.7651, 0.2123, 0.7398], ["O", 0.7674, 0.2059, 0.6366], ["Al", 0.4381, 0.9714, 0.6245], ["Nb", 0.4042, 0.4713, 0.9116], ["O", 0.7001, 0.7921, 0.814], ["O", 0.2844, 0.5766, 0.9484], ["O", 0.9311, 0.812, 0.5533], ["Nb", 0.6381, 0.565, 0.6912], ["O", 0.1198, 0.1305, 0.4663], ["O", 0.4549, 0.3044, 0.8852], ["O", 0.1231, 0.6371, 0.4768], ["O", 0.0296, 0.2859, 0.5339], ["O", 0.7655, 0.0603, 0.9414], ["O", 0.9975, 0.4357, 0.9052], ["Al", 0.1745, 0.0677, 0.7412], ["O", 0.4473, 0.0793, 0.8269], ["O", 0.5628, 0.0131, 0.7541], ["Nb", 0.7383, 0.7244, 0.7639], ["O", 0.9773, 0.1071, 0.8759], ["Nb", 0.3366, 0.6673, 0.5363], ["Al", 0.6047, 0.9402, 0.7064], ["Al", 0.0795, 0.5692, 0.8015], ["Al", 0.9059, 0.6574, 0.5587], ["Al", 0.9984, 0.8339, 0.7216], ["O", 0.1261, 0.899, 0.7442], ["O", 0.7274, 0.0964, 0.5421], ["O", 0.0921, 0.8805, 0.6221], ["Al", 0.7324, 0.3514, 0.6165], ["O", 0.572, 0.0472, 0.6108], ["O", 0.0242, 0.7009, 0.6902], ["O", 0.7735, 0.7861, 0.4892], ["O", 0.9617, 0.197, 0.6784], ["O", 0.575, 0.3021, 0.6311], ["O", 0.2983, 0.2691, 0.8132], ["O", 0.2226, 0.6975, 0.5793], ["Al", 0.1275, 0.2604, 0.7924], ["O", 0.5566, 0.4222, 0.7136], ["O", 0.6603, 0.8094, 0.7246], ["O", 0.5162, 0.3694, 0.4989], ["O", 0.3711, 0.0021, 0.482], ["O", 0.1734, 0.6712, 0.7804], ["O", 0.4703, 0.6156, 0.8986], ["O", 0.0128, 0.1882, 0.955], ["Al", 0.2545, 0.7312, 0.9424], ["Al", 0.2448, 0.8953, 0.8554], ["O", 0.7733, 0.531, 0.9471], ["Al", 0.3757, 0.362, 0.5246], ["O", 0.9549, 0.5289, 0.5289], ["O", 0.1664, 0.2374, 0.7384], ["O", 0.4986, 0.8982, 0.67], ["Al", 0.3054, 0.434, 0.8068], ["O", 0.1988, 0.0396, 0.8707], ["O", 0.2898, 0.4758, 0.8666], ["Nb", 0.7913, 0.1167, 0.8897], ["Nb", 0.1285, 0.1512, 0.9164], ["O", 0.5714, 0.6527, 0.9753], ["O", 0.3082, 0.8761, 0.638], ["O", 0.1342, 0.4166, 0.8161], ["O", 0.2813, 0.2484, 0.5022], ["Nb", 0.185, 0.0332, 0.6289], ["O", 0.7073, 0.8837, 0.568], ["O", 0.6179, 0.1365, 0.4633], ["O", 0.5785, 0.4416, 0.9198], ["O", 0.7028, 0.3431, 0.5621], ["O", 0.338, 0.093, 0.6256], ["O", 0.9919, 0.6383, 0.6057], ["O", 0.5127, 0.6548, 0.6687], ["O", 0.1774, 0.2935, 0.8968], ["O", 0.2292, 0.0743, 0.9542], ["O", 0.0834, 0.6022, 0.8569], ["O", 0.1039, 0.0984, 0.7939], ["O", 0.7908, 0.6256, 0.7068], ["Nb", 0.6526, 0.7498, 0.5278], ["Nb", 0.4564, 0.2397, 0.8301], ["O", 0.1539, 0.051, 0.683], ["O", 0.9406, 0.0104, 0.5041], ["O", 0.2464, 0.7781, 0.8899], ["Al", 0.1306, 0.1864, 0.5185], ["Al", 0.1234, 0.4461, 0.8753], ["Nb", 0.2296, 0.3338, 0.6181], ["Nb", 0.7664, 0.8016, 0.8734], ["Nb", 0.1184, 0.7204, 0.6271], ["Al", 0.5795, 0.4334, 0.7732], ["O", 0.8953, 0.7755, 0.7582], ["O", 0.768, 0.3003, 0.4821], ["O", 0.736, 0.4131, 0.785], ["O", 0.3847, 0.3886, 0.9698], ["Al", 0.4915, 0.321, 0.6765], ["O", 0.2495, 0.6612, 0.6621], ["O", 0.3234, 0.8817, 0.8072], ["Nb", 0.3785, 0.7597, 0.6763], ["Nb", 0.358, 0.0598, 0.5338], ["O", 0.672, 0.7944, 0.9205]]}, "definitions": "The barrier for holes is the channel's valence edge less the insulator's, and that for electrons is the insulator's conduction edge less the channel's. By our own rule, the glass's valence edge passes over one filled level for every 20 anions, which in oxides usually puts it 0.2 to 0.7 eV under the highest, and with nitrogen can put it further. Its conduction edge passes over up to as many empty levels that are spread over fewer than ten atoms.", "run_times": ["r²SCAN and HSE06 on the channel's crystal in our DFT code (8 atoms): 46 s on 16 vCPUs (Intel Xeon).", "melt, quench and vibrations of the glass with PET-MAD, 6 runs (110 atoms): 2,192 to 2,591 s each on 4 vCPUs (AMD EPYC).", "r²SCAN relaxation of the glass in our DFT code, 6 runs (110 atoms): 240 to 604 s each on 16 vCPUs (AMD EPYC, Intel Xeon).", "levels of the glass in our DFT code, once with HSE06 and twice with dielectric-dependent PBE0, 6 runs (110 atoms): 267 to 481 s each on 16 vCPUs (AMD EPYC, Intel Xeon).", "melt and quench of the insulator on the channel with PET-MAD, 10 runs (239 atoms): 715 to 1,659 s each on 16 vCPUs (AMD EPYC, Intel Xeon).", "r²SCAN relaxation of the stack in our DFT code, 10 runs (239 atoms): 242 to 901 s each on 16 vCPUs (Intel Xeon)."]}